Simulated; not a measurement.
{"material": "amorphous SiO₂/largely crystalline HfO₂ with an oxide layer of 50% Ce and 50% Y", "family": "dipole layers between amorphous silica and largely crystalline hafnia", "design": {"dopant": "Y", "codopant": "Ce", "share": 50}, "added_cations_1e14_per_cm2": {"Ce": 3.63, "Y": 3.63}, "method": "Learned potentials made this structure. NEP89 quenched the two films, and PET-MAD relaxed them, and then, with every mass set to 25 u, melted the middle of the stack at 5000 K, held it at 3200 K for 4.5 ps, cooled it to 1400 K in 9 ps and then to 100 K, and relaxed it. r²SCAN at 500 eV (PAW, Γ point, dipole correction) then relaxed it for up to 12 steps, towards 0.12 eV/Å. Atoms tagged 0 stayed where the potentials put them, and those tagged 2 moved as one body. The undoped stacks' and crystalline oxides' values were calculated beforehand in the DFT code, with the same PAW files. A threshold shift is the vacuum step of a blank, which is the same stack with a layer of HfO₂, less this stack's.", "check_against_measurements": "This method missed its check: for six elements, differences between mean shifts were 0.32 V off, where 0.25 was allowed and predicting no change gives 0.44. That supports a large change's direction, and not its size. The other quantities are unchecked. No measured shift was compared for Ce. Measured with Y alone, in other stacks: −0.14 V for 0.1 nm of its oxide, and −0.22 V for 0.7 nm (Zheng et al., IEEE Transactions on Electron Devices, 2022).", "limits": "There is no silicon channel, gate metal or fixed charge, and the layer was put at the interface by hand. The potentials have no explicit long-range electrostatics. PET-MAD's energies favour large dipoles more than r²SCAN's do, so it probably exaggerates differences between layers. The slab's free faces can set its gap. The melt's height is fixed by an assumed volume for each oxide, which the added thickness mostly repeats.", "note": "This is one small glass. Its step scatters from glass to glass by 0.6 to 1.2 V, depending on the layer, so only the mean of many is a prediction. A state's shares are as the DFT code divides it among the atoms, and another division would give other shares.", "zero_of_the_shifts": "The blank only adds HfO₂ to HfO₂, which should shift nothing, yet its vacuum step lies 0.26 ± 0.05 V from that of the stack with no layer, for an unknown cause. So the zero of these shifts is unsure by about that much, and those from the blank were mostly more negative than the measured ones.", "threshold_shift_of_all_cells_V": {"mean": -0.413, "standard_error": 0.062, "cells": 125, "mean_from_the_stack_with_no_layer": -0.145}, "r2SCAN": {"vacuum_step_hafnia_less_silica_eV": -1.78, "slab_gap_eV": 1.07, "highest_filled_state_shares": {"O": 0.95, "Si": 0.03, "Hf": 0.0, "Y": 0.01, "Ce": 0.0}, "lowest_empty_state_shares": {"O": 0.03, "Si": 0.0, "Hf": 0.0, "Y": 0.0, "Ce": 0.97}, "threshold_shift_V": 0.003, "largest_force_left_eV_per_angstrom": 0.088, "dopants": {"Ce": {"effective_coordination_number": 4.9, "oxygen_bond_angstrom": 2.236, "share_of_its_oxygens_on_Si": 0.58, "share_of_its_oxygens_on_Hf": 0.42}, "Y": {"effective_coordination_number": 5.47, "oxygen_bond_angstrom": 2.284, "share_of_its_oxygens_on_Si": 0.41, "share_of_its_oxygens_on_Hf": 0.59}}, "Si_O_Si_bridges": 40, "oxygens_on_one_Si": 16, "O_O_bonds": 0}, "structure_from_the_learned_potentials": {"cell_angstrom": [10.5, 10.5, 30.0], "elements": "O O Si O Si Si Si O O O O Si O O O O O O O Si O Si O Si O Si Si O O Si O Si O O O O O Si O O Si O Si Si O O Si O O O O Si Si O O O Si O Si O O O O O O O O Si O Si Si O O O O O Hf O O Hf Hf Hf O O Hf O O O O O Hf O O Hf Hf Hf Hf O O O O O Hf O Hf O O O Hf O O O O O O O Hf Hf Hf Hf Hf O Hf Hf O O O O O O Hf O O Hf O O O Hf O O Hf O O O O O O O O Y O Y Ce Ce O O O Y Y O O O Ce O O Ce", "tags": "1010111001001001011010101001001001000011101110100000010011100111011000101121211111112112222112121211112112212112222211111121211111112111122111111111111111111111111111", "positions_angstrom": [[3.678, 1.227, 10.124], [4.858, 1.587, 7.795], [4.939, 6.74, 9.742], [4.294, 5.002, 6.873], [0.755, 3.18, 11.699], [3.708, 4.385, 11.525], [1.043, 0.792, 13.49], [9.667, 4.363, 6.277], [8.791, 8.791, 8.421], [2.2, 3.792, 11.35], [9.619, 6.216, 7.941], [8.195, 3.984, 6.898], [3.643, 8.185, 13.941], [8.882, 0.385, 5.326], [7.023, 5.058, 6.542], [3.14, 6.446, 16.056], [2.601, 3.229, 6.062], [4.036, 5.586, 10.488], [7.786, 2.9, 10.759], [2.325, 1.642, 6.162], [4.636, 6.887, 18.064], [7.65, 1.052, 6.172], [1.746, 1.662, 14.642], [9.894, 7.629, 8.677], [4.565, 0.704, 12.626], [5.708, 5.776, 7.13], [1.197, 8.036, 6.401], [10.457, 5.618, 15.387], [0.794, 8.129, 7.999], [0.125, 5.529, 6.847], [8.333, 1.381, 12.487], [8.999, 10.402, 8.426], [2.305, 1.253, 7.765], [1.861, 9.924, 13.245], [0.942, 1.291, 5.42], [7.701, 0.554, 7.724], [5.988, 5.991, 8.718], [3.509, 1.893, 8.672], [6.265, 0.895, 10.748], [5.865, 7.55, 10.776], [2.109, 8.669, 14.251], [0.524, 9.231, 5.549], [8.5, 0.143, 13.563], [4.818, 1.513, 11.256], [7.004, 6.281, 16.266], [8.339, 3.732, 8.495], [7.354, 7.684, 15.504], [3.242, 3.494, 8.682], [4.696, 9.592, 7.238], [5.389, 7.23, 6.468], [7.774, 2.646, 6.119], [4.857, 0.524, 6.537], [4.173, 8.086, 7.146], [8.333, 5.248, 10.914], [3.883, 7.493, 8.64], [3.593, 0.827, 5.553], [8.762, 3.983, 10.027], [10.288, 3.472, 10.389], [10.04, 6.827, 14.398], [1.544, 5.079, 7.507], [6.196, 0.616, 5.638], [0.886, 1.58, 12.069], [0.86, 7.647, 13.97], [9.821, 7.509, 10.262], [0.556, 6.672, 5.78], [8.86, 0.48, 9.968], [9.027, 6.361, 13.244], [10.387, 0.167, 5.906], [2.803, 8.039, 6.285], [2.924, 4.26, 7.277], [7.818, 1.296, 10.919], [10.269, 0.291, 7.516], [5.042, 2.599, 21.122], [7.685, 9.612, 20.303], [6.056, 4.417, 22.85], [6.471, 2.436, 17.078], [1.781, 6.164, 23.827], [4.978, 6.171, 21.431], [8.453, 0.441, 17.7], [1.428, 6.156, 20.244], [6.565, 6.362, 18.432], [7.051, 4.119, 16.205], [5.523, 4.529, 18.67], [8.442, 7.877, 21.937], [9.466, 0.915, 23.605], [8.445, 0.979, 21.858], [10.222, 9.906, 19.403], [6.054, 0.917, 22.857], [8.252, 2.665, 23.952], [3.111, 7.915, 23.788], [6.944, 6.17, 22.232], [2.608, 9.805, 18.196], [1.958, 5.981, 18.278], [1.781, 9.661, 23.83], [4.045, 7.911, 21.93], [6.945, 2.666, 22.232], [1.855, 2.795, 19.939], [8.25, 6.159, 23.947], [9.876, 6.058, 19.661], [7.28, 6.528, 20.267], [0.659, 8.022, 17.79], [0.524, 7.952, 20.754], [9.468, 4.416, 23.592], [10.249, 2.15, 19.822], [5.563, 2.5, 18.993], [3.107, 0.913, 23.778], [0.03, 2.657, 22.889], [8.021, 4.8, 18.02], [6.944, 9.667, 22.235], [8.457, 4.352, 21.764], [2.56, 6.158, 21.997], [8.25, 9.661, 23.958], [0.029, 6.163, 22.891], [0.028, 9.661, 22.9], [6.054, 7.917, 22.859], [0.741, 4.41, 24.665], [4.022, 4.459, 21.923], [3.958, 0.856, 21.933], [6.608, 0.365, 16.825], [9.307, 4.022, 19.71], [3.639, 4.821, 17.693], [4.964, 4.505, 16.123], [9.466, 7.915, 23.601], [9.071, 8.007, 19.996], [3.109, 4.417, 23.777], [2.942, 7.858, 19.98], [2.519, 0.912, 20.352], [2.563, 9.598, 21.983], [7.424, 0.402, 14.755], [2.394, 3.636, 16.48], [2.732, 7.821, 17.553], [4.984, 9.677, 21.384], [0.741, 0.915, 24.674], [8.723, 0.788, 19.705], [8.296, 7.638, 18.171], [4.804, 0.283, 15.668], [0.662, 4.284, 20.678], [1.78, 2.662, 23.825], [0.74, 7.91, 24.672], [3.546, 2.601, 18.449], [1.716, 9.519, 20.013], [3.088, 4.515, 20.033], [7.503, 2.579, 19.992], [2.613, 2.748, 21.953], [6.456, 7.606, 14.132], [8.682, 3.378, 15.259], [6.656, 4.56, 14.144], [3.78, 4.99, 13.019], [4.791, 3.138, 11.426], [9.934, 6.215, 17.427], [2.034, 9.171, 15.809], [2.928, 1.055, 16.692], [4.632, 6.01, 14.583], [0.468, 3.232, 15.929], [10.046, 0.293, 14.128], [6.696, 8.888, 16.327], [8.044, 9.344, 12.74], [10.352, 9.889, 16.984], [8.041, 7.452, 11.45], [10.451, 4.006, 17.929], [9.034, 7.831, 15.384], [0.791, 1.292, 17.091], [5.393, 9.725, 13.895], [5.636, 0.559, 18.551], [0.014, 3.782, 13.024], [8.357, 4.074, 13.1]]}, "structure_after_r2SCAN": {"cell_angstrom": [10.5, 10.5, 30.0], "elements": "O O Si O Si Si Si O O O O Si O O O O O O O Si O Si O Si O Si Si O O Si O Si O O O O O Si O O Si O Si Si O O Si O O O O Si Si O O O Si O Si O O O O O O O O Si O Si Si O O O O O Hf O O Hf Hf Hf O O Hf O O O O O Hf O O Hf Hf Hf Hf O O O O O Hf O Hf O O O Hf O O O O O O O Hf Hf Hf Hf Hf O Hf Hf O O O O O O Hf O O Hf O O O Hf O O Hf O O O O O O O O Y O Y Ce Ce O O O Y Y O O O Ce O O Ce", "tags": "1010111001001001011010101001001001000011101110100000010011100111011000101121211111112112222112121211112112212112222211111121211111112111122111111111111111111111111111", "positions_angstrom": [[3.65, 1.185, 10.104], [4.858, 1.587, 7.795], [4.908, 6.716, 9.729], [4.294, 5.002, 6.873], [0.721, 3.107, 11.668], [3.66, 4.324, 11.446], [0.991, 0.674, 13.357], [9.667, 4.363, 6.277], [8.791, 8.791, 8.421], [2.162, 3.703, 11.283], [9.619, 6.216, 7.941], [8.195, 3.984, 6.898], [3.598, 8.122, 13.813], [8.882, 0.385, 5.326], [7.023, 5.058, 6.542], [3.005, 6.365, 15.879], [2.601, 3.229, 6.062], [4.0, 5.542, 10.438], [7.724, 2.88, 10.73], [2.325, 1.642, 6.162], [4.514, 6.735, 17.874], [7.65, 1.052, 6.172], [1.723, 1.518, 14.506], [9.894, 7.629, 8.677], [4.525, 0.676, 12.598], [5.708, 5.776, 7.13], [1.197, 8.036, 6.401], [10.386, 5.496, 15.239], [0.794, 8.129, 7.999], [0.125, 5.529, 6.847], [8.302, 1.368, 12.446], [8.999, 10.402, 8.426], [2.305, 1.253, 7.765], [1.766, 9.794, 13.056], [0.942, 1.291, 5.42], [7.701, 0.554, 7.724], [5.988, 5.991, 8.718], [3.509, 1.893, 8.672], [6.239, 0.849, 10.731], [5.799, 7.524, 10.795], [2.048, 8.577, 14.1], [0.524, 9.231, 5.549], [8.444, 0.102, 13.482], [4.79, 1.475, 11.225], [6.916, 6.151, 16.084], [8.339, 3.732, 8.495], [7.306, 7.549, 15.336], [3.242, 3.494, 8.682], [4.696, 9.592, 7.238], [5.389, 7.23, 6.468], [7.774, 2.646, 6.119], [4.857, 0.524, 6.537], [4.173, 8.086, 7.146], [8.24, 5.227, 10.878], [3.883, 7.493, 8.64], [3.593, 0.827, 5.553], [8.71, 3.97, 10.018], [10.22, 3.466, 10.413], [10.008, 6.723, 14.269], [1.544, 5.079, 7.507], [6.196, 0.616, 5.638], [0.817, 1.49, 11.958], [0.833, 7.516, 13.819], [9.81, 7.489, 10.259], [0.556, 6.672, 5.78], [8.86, 0.486, 9.962], [8.992, 6.274, 13.12], [10.387, 0.167, 5.906], [2.803, 8.039, 6.285], [2.924, 4.26, 7.277], [7.785, 1.278, 10.882], [10.269, 0.291, 7.516], [4.895, 2.437, 20.94], [7.545, 9.457, 20.122], [5.906, 4.252, 22.657], [6.306, 2.281, 16.893], [1.632, 5.999, 23.634], [4.832, 6.008, 21.233], [8.356, 0.306, 17.519], [1.285, 5.997, 20.069], [6.438, 6.203, 18.258], [6.944, 3.966, 16.058], [5.399, 4.375, 18.523], [8.291, 7.718, 21.749], [9.317, 0.75, 23.412], [8.298, 0.824, 21.667], [10.083, 9.771, 19.252], [5.905, 0.752, 22.664], [8.103, 2.5, 23.758], [2.961, 7.75, 23.595], [6.794, 6.005, 22.039], [2.48, 9.671, 18.031], [1.812, 5.838, 18.094], [1.632, 9.496, 23.637], [3.901, 7.747, 21.744], [6.795, 2.501, 22.039], [1.695, 2.623, 19.744], [8.101, 5.994, 23.754], [9.735, 5.906, 19.492], [7.144, 6.373, 20.082], [0.529, 7.902, 17.645], [0.387, 7.793, 20.582], [9.318, 4.251, 23.399], [10.107, 2.001, 19.625], [5.423, 2.346, 18.827], [2.957, 0.748, 23.585], [-0.12, 2.492, 22.695], [7.888, 4.645, 17.844], [6.795, 9.502, 22.042], [8.307, 4.196, 21.573], [2.422, 5.991, 21.812], [8.1, 9.496, 23.764], [-0.121, 5.998, 22.698], [-0.121, 9.496, 22.707], [5.904, 7.752, 22.666], [0.592, 4.245, 24.471], [3.872, 4.297, 21.734], [3.808, 0.689, 21.748], [6.503, 0.219, 16.69], [9.167, 3.874, 19.529], [3.507, 4.681, 17.561], [4.873, 4.411, 15.996], [9.317, 7.75, 23.407], [8.941, 7.861, 19.817], [2.959, 4.252, 23.583], [2.795, 7.696, 19.782], [2.352, 0.752, 20.179], [2.424, 9.43, 21.796], [7.354, 0.336, 14.658], [2.325, 3.513, 16.328], [2.603, 7.684, 17.408], [4.835, 9.511, 21.192], [0.591, 0.75, 24.481], [8.58, 0.638, 19.527], [8.166, 7.491, 17.995], [4.724, 0.094, 15.507], [0.521, 4.124, 20.497], [1.63, 2.497, 23.632], [0.59, 7.745, 24.479], [3.424, 2.425, 18.296], [1.571, 9.365, 19.835], [2.94, 4.365, 19.826], [7.362, 2.427, 19.813], [2.461, 2.591, 21.759], [6.448, 7.486, 13.94], [8.59, 3.263, 15.14], [6.59, 4.463, 14.011], [3.705, 4.911, 12.946], [4.771, 3.102, 11.364], [9.823, 6.076, 17.275], [1.925, 9.086, 15.646], [2.836, 0.922, 16.525], [4.568, 5.935, 14.493], [0.394, 3.115, 15.745], [9.995, 0.202, 14.037], [6.604, 8.753, 16.122], [7.959, 9.329, 12.637], [10.277, 9.784, 16.835], [7.99, 7.416, 11.385], [10.32, 3.873, 17.748], [8.986, 7.716, 15.252], [0.718, 1.19, 16.952], [5.379, 9.601, 13.736], [5.564, 0.399, 18.424], [0.017, 3.666, 13.034], [8.325, 4.016, 13.014]]}, "run_times": ["melt and quench of 2 cells with the learned potential PET-MAD, 64 runs (166 atoms): 2,122 to 6,489 s each on 4 vCPUs (AMD EPYC, Intel Xeon).", "r²SCAN relaxation, 128 runs (166 atoms): 437 to 18,633 s each on 16 vCPUs (AMD EPYC, Intel Xeon).", "HSE06 single point, 4 runs (166 atoms): 492 to 839 s each on 16 vCPUs (AMD EPYC)."]}